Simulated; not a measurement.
{"formula": "Ni6SnGe", "space_group": "P-6m2", "property": "relaxed structure and formation energy", "method": {"name": "r²SCAN", "program": "dft", "known_error": "On alloys and other crystals with few anions or none in our tests, it missed measured formation enthalpies by 0.05 eV per atom and volumes by 1.5% on average. Its competing phases and elements may have used any of our builds. Put on one zero, their energies agreed within 0.13 meV per atom in nine of ten, but about one magnetic run in fifty ended in another state."}, "notes": ["A learned potential took the relaxation's first steps, and DFT finished it. No distortion of lower symmetry was looked for, except any that an order of spins or orbitals brings, so the crystal may be unstable against one.", "The values with spin–orbit coupling rest on a further run, with no atom moved. All the others leave it out.", "The hull is built from a list of measured and predicted phases of these elements, in the same method. Most of those were relaxed by a learned potential and then loosely by DFT, which in a few left the potential's cell as it was.", "In our tests the cohesive energies of 22 transition metals missed by 0.4 eV per atom on average, and a compound carries its elements' errors in proportion.", "The states at the Fermi level are averaged over about 0.1 eV.", "A label such as Ni1 counts that element's sites, in the structure's order.", "The formation energy is relative to ferromagnetic fcc Ni, grey Sn and diamond Ge.", "r²SCAN puts grey tin, the reference for Sn, about 0.1 eV per atom too far below white tin, the metal (against the real difference in Mehl et al., arXiv:2010.07168). So a metal's formation energy can be about 0.1 eV too high for each Sn atom, as our fit to measured intermetallics also finds, with a wide scatter. That changes its energy above the hull only where elemental Sn is a competing phase."], "caution": "Some of these results are doubtful; see the notes after them.", "values": {"formation_energy_eV_per_atom": -0.14, "energy_above_hull_meV_per_atom": 50, "cohesive_energy_eV_per_atom": 4.52, "band_gap_eV": 0.0, "states_at_fermi_level_per_eV_per_atom": 0.52, "unenhanced_sommerfeld_coefficient_mJ_per_K2_per_mol_of_atoms": 1.22, "density_g_per_cm3": 9.55, "volume_Å3_per_atom": 11.81, "magnetic_order": "none", "formation_energy_with_spin_orbit_eV_per_atom": -0.14, "band_gap_with_spin_orbit_eV": 0.0, "states_at_fermi_level_with_spin_orbit_per_eV_per_atom": 0.52, "dimensions_of_bonding": 3, "is_polar": false, "nearest_neighbours_Å": {"Ni–Ni": 2.46, "Ni–Ge": 2.54, "Ni–Sn": 2.57}, "neighbours": {"Ni1": "8 Ni (4 at 2.52, 2 at 2.57 and 2 at 2.58 Å), 2 Ge at 2.54 Å and 2 Sn at 2.57 Å [anticuboctahedron]", "Ni2": "8 Ni (2 at 2.46, 4 at 2.52 and 2 at 2.68 Å), 2 Ge at 2.57 Å and 2 Sn at 2.58 Å [anticuboctahedron]", "Sn": "12 Ni (6 at 2.57 and 6 at 2.58 Å) [anticuboctahedron]", "Ge": "12 Ni (6 at 2.54 and 6 at 2.57 Å) [anticuboctahedron]"}, "shortest_distances_of_other_pairs_Å": {"Sn–Ge": 3.62}, "lowest_mixture_of_other_formulas": [{"formula": "Ni3Ge", "space_group": "Pm-3m", "share_of_atoms": 0.5, "formation_energy_eV_per_atom": -0.244, "structure_is_from": "the Materials Project"}, {"formula": "Ni3Sn2", "space_group": "Pnma", "share_of_atoms": 0.312, "formation_energy_eV_per_atom": -0.215, "structure_is_from": "the Materials Project"}, {"formula": "Ni", "share_of_atoms": 0.188}], "energy_above_that_mixture_meV_per_atom": 50}, "structure": {"cell": {"a": 5.144, "c": 4.125}, "sites": [["Ni", "3j", 0.5002, 0.4998, 0], ["Ni", "3k", 0.8262, 0.1738, 0.5], ["Sn", "1a", 0, 0, 0], ["Ge", "1d", "1/3", "2/3", 0.5]], "relaxed_in": "r²SCAN", "before_relaxation": {"source": "a calculated one from the Alexandria database", "space_group": "P-6m2", "cell": {"a": 5.207, "c": 4.176}, "sites": [["Ni", "3j", 0.5002, 0.4998, 0], ["Ni", "3k", 0.8265, 0.1735, 0.5], ["Sn", "1a", 0, 0, 0], ["Ge", "1d", "1/3", "2/3", 0.5]]}}, "notes_on_the_results": {"notes": ["Another structure of this formula, one built by analogy with a form of Ni₆GeSi, in space group P4/mmm, lies 40 meV per atom below the crystal. That structure has a formation energy of −0.180 eV per atom and 11.8 Å³ per atom, and is listed with 8 atoms in its primitive cell. On its own mesh of k-points, that structure's gap is zero in r²SCAN.", "No lower state came from starting with parallel spins."]}, "run_times": {"relaxation_and_ground_state": ["The learned potential PET-OMat, first guess at the structure, which DFT may not use (8 atoms): 11 s on 4 vCPUs (AMD EPYC).", "r²SCAN single point, 5 runs (8 atoms): from 15 s (441 k-points, light settings) to 36 s (1,200 k-points) on 4 vCPUs (Intel Xeon), summing to 2.1 min.", "r²SCAN relaxation (8 atoms, 441 k-points, 7 steps): 30 s on 4 vCPUs (Intel Xeon).", "r²SCAN single point with band energies (8 atoms, 640 k-points, bands at 209 k-points): 57 s on 4 vCPUs (Intel Xeon).", "r²SCAN single point with density of states (8 atoms, 252 k-points, 2,016-point k-mesh for the density of states): 29 s on 4 vCPUs (Intel Xeon).", "r²SCAN+SOC single point with density of states (8 atoms, 252 k-points, 2,016-point k-mesh for the density of states): 14 s on 16 vCPUs (AMD EPYC).", "Together these used 21 vCPU-minutes."]}}